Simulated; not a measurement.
{"formula": "YbZn2P2", "space_group": "P-3m1", "property": "phonon spectrum", "method": {"name": "harmonic phonons by finite displacements in r²SCAN", "program": "The DFT code for the forces and phonopy 4.13 for the interpolation, with our own scripts for the force constants and sums", "known_error": "In our tests on crystals that r²SCAN makes metals without moments, the entropy at 298 K was typically 2% from the measured one and at worst 13% too low (13 crystals), the highest optical frequency at Γ, without any longitudinal shift, typically 4% and at worst 14% (14), and the zone's boundary wasn't tested."}, "notes": ["The force constants are from frozen waves at 8 distinct wavevectors, on a superlattice that is at least 13 Å across.", "The electrons are smeared by 0.15 eV, which weakens any anomaly that comes from the Fermi surface.", "The sums over the modes are given whether or not the crystal survives to each temperature, and leave out anharmonicity, thermal expansion and the electrons' part.", "The k-points can move a metal's low modes far: in our tests a denser mesh raised one by half in one metal, and made a large imaginary one real in another.", "An instability that the Fermi surface causes between the calculated wavevectors could be missed, as could a weak one to a uniform strain.", "The Debye temperature is that of a Debye spectrum with the same mean frequency, and can lie far from the usual one, which rests on the sound waves.", "The dispersion's lines are in the reciprocal axes of the conventional cell, and run from Γ up to the wave that doubles the primitive cell. A point with * is interpolated, which is least sure for the lowest branches, and can make a real mode imaginary.", "The values leave out spin–orbit coupling.", "The remaining notes are on the crystal's structure and ground state.", "r²SCAN binds trivalent Yb too weakly, by about 0.6 eV for each Yb atom beyond its usual error, and divalent YbCl₂ by 0.4, in our tests against measurement."], "caution": "Some of these results are doubtful; see the notes after them.", "values": {"has_imaginary_modes": false, "highest_frequency_cm-1": 336, "optical_frequencies_at_gamma_cm-1": [97, 97, 103, 103, 136, 138, 208, 267, 267, 287, 287, 302], "frequencies_at_zone_boundary_cm-1": {"A": [46, 46, 80, 80, 91, 100, 111, 111, 137, 267, 274, 274, 283, 283, 298], "L": [73, 75, 84, 95, 112, 118, 120, 154, 161, 253, 266, 284, 302, 320, 323], "M": [80, 84, 90, 95, 102, 116, 118, 156, 159, 258, 275, 287, 297, 316, 325]}, "dispersion_cm-1": {"(ζ, 0, 0)": {"ζ = 0": [0, 0, 0, 97, 97, 103, 103, 136, 138, 208, 267, 267, 287, 287, 302], "ζ = 1/8*": [31, 33, 56, 101, 103, 106, 107, 134, 137, 213, 271, 285, 289, 296, 300], "ζ = 1/4": [58, 58, 89, 101, 108, 110, 122, 129, 144, 228, 278, 292, 294, 309, 316], "ζ = 3/8*": [73, 77, 94, 96, 103, 116, 122, 147, 154, 246, 283, 284, 297, 316, 326], "ζ = 1/2": [80, 84, 90, 95, 102, 116, 118, 156, 159, 258, 275, 287, 297, 316, 325]}, "(ζ, ζ, 0)": {"ζ = 0": [0, 0, 0, 97, 97, 103, 103, 136, 138, 208, 267, 267, 287, 287, 302], "ζ = 1/6*": [63, 70, 92, 101, 107, 118, 127, 129, 144, 232, 285, 289, 298, 311, 319], "ζ = 1/4": [80, 85, 93, 101, 108, 118, 131, 149, 150, 249, 276, 297, 301, 314, 330], "ζ = 1/3*": [84, 90, 90, 107, 110, 110, 136, 152, 152, 262, 262, 303, 303, 312, 336], "ζ = 1/2": [80, 84, 90, 95, 102, 116, 118, 156, 159, 258, 275, 287, 297, 316, 325]}, "(0, 0, ζ)": {"ζ = 0": [0, 0, 0, 97, 97, 103, 103, 136, 138, 208, 267, 267, 287, 287, 302], "ζ = 1/8*": [16, 16, 28, 94, 94, 105, 105, 134, 138, 215, 268, 268, 287, 287, 303], "ζ = 1/4*": [30, 30, 53, 89, 89, 108, 108, 126, 137, 234, 270, 270, 285, 285, 304], "ζ = 3/8*": [41, 41, 75, 83, 83, 110, 110, 113, 137, 256, 272, 272, 284, 284, 301], "ζ = 1/2": [46, 46, 80, 80, 91, 100, 111, 111, 137, 267, 274, 274, 283, 283, 298]}}, "density_of_states": {"bin_width_cm-1": 20, "percent_of_modes": [0, 0, 2, 9, 13, 16, 10, 9, 0, 0, 0, 1, 5, 6, 11, 11, 5]}, "mean_frequency_cm-1": 180, "mean_frequency_by_element_cm-1": {"Yb": 88, "Zn": 136, "P": 270}, "debye_temperature_of_the_mean_frequency_K": 346, "widest_gap_cm-1": 47, "branch_groups": [{"branches": 9, "range_cm-1": [0, 161], "kinetic_energy_percent": {"Zn": 59, "Yb": 33}}, {"branches": 6, "range_cm-1": [208, 336], "kinetic_energy_percent": {"P": 88, "Zn": 11}}], "zero_point_energy_meV_per_atom": 33.5, "vibrational_free_energy_meV_per_atom": {"50 K": 33, "100 K": 29, "200 K": 10, "298 K": -19, "600 K": -152, "1000 K": -387}, "vibrational_entropy_J_per_K_mol_atoms": {"50 K": 3.7, "100 K": 11.4, "200 K": 24.2, "298 K": 33.1, "600 K": 49.8, "1000 K": 62.4}, "isochoric_heat_capacity_J_per_K_mol_atoms": {"50 K": 7.6, "100 K": 15.0, "200 K": 21.2, "298 K": 23.1, "600 K": 24.5, "1000 K": 24.8}, "isochoric_specific_heat_at_298_K_J_per_g_K": 0.316, "mean_on_site_force_constant_N_per_m": {"Yb": 89, "Zn": 84, "P": 141}, "rms_displacement_along_one_axis_at_298_K_Å": {"Yb": 0.084, "Zn": 0.096, "P": 0.08}, "rms_displacement_along_one_axis_at_0_K_Å": {"Yb": 0.035, "Zn": 0.047, "P": 0.048}, "rms_displacement_by_axis_at_298_K_Å": {"Yb": {"c": 0.085, "perpendicular to c": 0.083}, "Zn": {"c": 0.1, "perpendicular to c": 0.093}, "P": {"c": 0.083, "perpendicular to c": 0.078}}}, "structure": {"cell": {"a": 4.01, "c": 6.617}, "sites": [["Yb", "1a", 0, 0, 0], ["Zn", "2d", "1/3", "2/3", 0.363], ["P", "2d", "1/3", "2/3", 0.7422]], "relaxed_in": "r²SCAN", "starting_structure": "a measured one from the Crystallography Open Database"}, "ground_state": {"method": "r²SCAN", "program": "dft", "energy_above_hull_meV_per_atom": 0, "magnetic_order": "none"}, "notes_on_the_results": {"notes": ["The zone's boundary is listed only where a wave doubles the cell. The softest mode there has 65% of its kinetic energy on Yb, 23% on Zn and 12% on P, and moves the atoms mostly perpendicular to c. Yb moves furthest.", "It's calculated as a metal, without LO–TO splitting, so if the real crystal has a gap, the top of each band of modes may be too low.", "The remaining notes are on the crystal's structure and ground state.", "r²SCAN puts ytterbium's filled 4f states too high, which often closes a gap. In that functional the crystal's electrons nearly fill whole bands, so the real one may well be a semiconductor.", "Spin–orbit coupling takes the ground state's density of states at the Fermi level from 0.15 to 1.23 per eV per atom. So large a change may come from a sharp peak, and is then unreliable."]}, "run_times": {"this_property": ["r²SCAN single point, 41 runs: from 9 s (5 atoms, 864 k-points) to 2.0 min (20 atoms, 216 k-points) on 16 vCPUs, summing to 32 min.", "phonopy, phonon spectrum and thermal properties from given force constants (5 atoms): 1 s on 4 vCPUs (AMD EPYC).", "phonopy, phonon density of states from given force constants (5 atoms): 2 s on 4 vCPUs (Intel Xeon).", "phonopy, phonon dispersion from given force constants (5 atoms): 2 s on 4 vCPUs (Intel Xeon).", "Together these used 8.5 vCPU-hours."]}}